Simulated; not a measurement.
{"material": "amorphous Si₀.₇Zn₀.₃O₁.₇ on monolayer WS₂", "family": "amorphous insulators on monolayer channels", "design": {"channel": "WS2", "host": "Si", "guest": "Zn", "share": 0.3, "nitrogen": 0}, "what": "one cell of amorphous Si₀.₇Zn₀.₃O₁.₇", "formula": "Zn13O75Si31", "method": "Quenched from the melt with the learned potential PET-MAD, which also gave the vibrations, and relaxed with its cell in r²SCAN (our DFT code). The gap with vibrations is from one snapshot, so its difference from the gap at rest is noisy. A gap is at Γ. It passes over one filled level for every 20 anions, and up to as many empty ones that are spread over fewer than ten atoms. The optical permittivity is from r²SCAN in VASP.", "check_against_measurements": {"summary": "This method failed its check, against 20 barriers for holes by photoemission on MoS₂ and WS₂ of one or more layers. A change of insulator was 1.31 eV off (root mean square), where 0.5 was allowed and predicting no change gives 1.28. The values were 1.0 eV off, and the worst, one each of TiO₂ and ZnO, 2.5 eV. Three changes of channel on silica were 0.95 eV off, against 0.57. Six conduction edges by internal photoemission were from 0.4 eV too low to 1.4 eV too high. These figures are from before hydrogen was tethered to the anions in the melt. The channel's gap, which the barrier for electrons subtracts, is unchecked, as are the density, the permittivity and the bonds.", "properties": {}}, "caveats": ["By our own rule, a cell is partly crystallised if its cations' strongest Bragg peak is over half a perfect crystal's. Glassy ones have 0.15 to 0.4 of it, and some lie between.", "The hybrid's gaps of these glasses can miss those of real films by about 2 eV either way. Silica's is 9.9 eV against a measured 8.9 (Afanas'ev and Stesmans, 2000)."], "quench_ps": 14.4, "partly_crystallised": false, "density_g_cm3": 2.992, "optical_permittivity_zz": 2.468, "gap_ev": {"r2scan": 4.139, "hse06": 5.457, "dielectric_dependent_pbe0": 7.849, "dielectric_dependent_pbe0_with_vibrations": 7.587}, "cations": {"Si": {"anions_around": 4.0, "median_bond_angstrom": 1.622}, "Zn": {"anions_around": 3.923, "median_bond_angstrom": 1.96}}, "largest_force_left_ev_angstrom": 0.055, "structure_from_learned_potential": {"lattice_angstrom": [[11.807, 0.0, 0.0], [0.0, 11.807, 0.0], [0.0, 0.0, 11.807]], "sites_fractional": [["Si", 0.8777, 0.3257, 0.4676], ["O", 0.0627, 0.9426, 0.728], ["Si", 0.8782, 0.4802, 0.2828], ["O", 0.3531, 0.1256, 0.5689], ["O", 0.6217, 0.1834, 0.6358], ["O", 0.0089, 0.4211, 0.7715], ["O", 0.1919, 0.5822, 0.0331], ["Si", 0.5093, 0.3881, 0.3623], ["O", 0.013, 0.4992, 0.3031], ["Si", 0.6028, 0.8151, 0.2938], ["O", 0.377, 0.659, 0.1361], ["O", 0.9881, 0.9862, 0.4732], ["O", 0.3717, 0.4568, 0.0415], ["O", 0.6814, 0.7879, 0.8589], ["Zn", 0.6317, 0.3759, 0.8508], ["O", 0.6858, 0.4061, 0.0358], ["O", 0.5931, 0.3897, 0.2484], ["O", 0.1358, 0.577, 0.4763], ["O", 0.7752, 0.0372, 0.5094], ["O", 0.2035, 0.6905, 0.6507], ["O", 0.8492, 0.6302, 0.6917], ["O", 0.2502, 0.5097, 0.7835], ["O", 0.6696, 0.6317, 0.5743], ["O", 0.2071, 0.006, 0.4558], ["O", 0.2586, 0.4912, 0.2263], ["Si", 0.6446, 0.6655, 0.9141], ["Zn", 0.9765, 0.5992, 0.7789], ["O", 0.837, 0.0116, 0.2477], ["Si", 0.0992, 0.927, 0.4197], ["Si", 0.7191, 0.8882, 0.7726], ["Zn", 0.1099, 0.9559, 0.9993], ["O", 0.9826, 0.412, 0.5035], ["Zn", 0.6705, 0.0586, 0.202], ["O", 0.4114, 0.9205, 0.4889], ["O", 0.627, 0.9926, 0.7666], ["O", 0.7783, 0.3828, 0.767], ["Si", 0.3136, 0.9979, 0.5407], ["Si", 0.0791, 0.4665, 0.4188], ["O", 0.3164, 0.7161, 0.4586], ["O", 0.4683, 0.3681, 0.8661], ["O", 0.7342, 0.6294, 0.0159], ["Si", 0.5842, 0.1248, 0.7538], ["Si", 0.3327, 0.1783, 0.6949], ["O", 0.1005, 0.2381, 0.0029], ["Zn", 0.3381, 0.8566, 0.9267], ["O", 0.2235, 0.9519, 0.8779], ["O", 0.8455, 0.3582, 0.337], ["O", 0.0526, 0.6832, 0.8816], ["Si", 0.4727, 0.7449, 0.0865], ["O", 0.108, 0.9208, 0.2833], ["Si", 0.8439, 0.7065, 0.3592], ["O", 0.424, 0.8673, 0.0523], ["O", 0.9464, 0.7348, 0.2808], ["O", 0.6406, 0.1971, 0.8574], ["Si", 0.3929, 0.8161, 0.4001], ["Si", 0.1912, 0.9864, 0.7509], ["Si", 0.631, 0.3043, 0.5698], ["Zn", 0.5119, 0.6048, 0.5384], ["Si", 0.2145, 0.2019, 0.0734], ["Si", 0.191, 0.697, 0.5135], ["O", 0.6891, 0.2072, 0.1406], ["O", 0.92, 0.136, 0.0816], ["Si", 0.2898, 0.632, 0.7412], ["Si", 0.1626, 0.6916, 0.9558], ["Si", 0.951, 0.0113, 0.7697], ["O", 0.9003, 0.2634, 0.9022], ["O", 0.5049, 0.2847, 0.0692], ["O", 0.8614, 0.7338, 0.4932], ["O", 0.4887, 0.5078, 0.4169], ["O", 0.1127, 0.8027, 0.4784], ["O", 0.7338, 0.789, 0.3311], ["O", 0.1764, 0.3734, 0.3896], ["O", 0.5203, 0.7611, 0.3911], ["O", 0.7386, 0.8309, 0.65], ["O", 0.2098, 0.0653, 0.0954], ["O", 0.7487, 0.9994, 0.0505], ["O", 0.6364, 0.5585, 0.831], ["O", 0.3897, 0.3317, 0.3194], ["O", 0.8543, 0.4866, 0.15], ["Si", 0.9014, 0.0781, 0.5302], ["O", 0.8781, 0.4827, 0.9343], ["Zn", 0.1636, 0.3818, 0.7447], ["Zn", 0.7053, 0.1362, 0.9841], ["Zn", 0.4202, 0.4387, 0.7244], ["O", 0.6029, 0.9523, 0.2975], ["O", 0.764, 0.3382, 0.5437], ["Zn", 0.0364, 0.8107, 0.1788], ["Zn", 0.7651, 0.953, 0.3814], ["O", 0.5664, 0.2961, 0.4493], ["O", 0.2756, 0.9326, 0.6577], ["O", 0.1591, 0.7983, 0.0451], ["O", 0.5224, 0.6849, 0.973], ["O", 0.2214, 0.2697, 0.1922], ["O", 0.9672, 0.9209, 0.0759], ["O", 0.3043, 0.3122, 0.6932], ["O", 0.4136, 0.6085, 0.6827], ["O", 0.5769, 0.7577, 0.1744], ["Si", 0.7804, 0.7089, 0.6016], ["Si", 0.787, 0.5053, 0.0348], ["O", 0.3525, 0.8605, 0.2808], ["O", 0.9212, 0.0958, 0.6675], ["Zn", 0.2554, 0.9565, 0.2083], ["O", 0.8425, 0.9399, 0.8103], ["Si", 0.4115, 0.3399, 0.9861], ["O", 0.9295, 0.2005, 0.4747], ["Si", 0.3004, 0.5493, 0.1102], ["Si", 0.9826, 0.1803, 0.9704], ["Zn", 0.7105, 0.5153, 0.688], ["Si", 0.8934, 0.3844, 0.8376], ["O", 0.0036, 0.073, 0.8845], ["O", 0.2132, 0.1233, 0.7422], ["O", 0.4452, 0.1359, 0.7651], ["O", 0.3113, 0.2455, 0.9851], ["Si", 0.8714, 0.0093, 0.1165], ["O", 0.8037, 0.5758, 0.3465], ["O", 0.5758, 0.4032, 0.6502], ["Si", 0.2632, 0.3657, 0.2826], ["Si", 0.6192, 0.3246, 0.1321], ["O", 0.2768, 0.7114, 0.8622]]}, "structure_after_r2scan": {"lattice_angstrom": [[11.598, -0.082, 0.319], [-0.082, 11.773, -0.07], [0.319, -0.07, 11.879]], "sites_fractional": [["Si", 0.8773, 0.318, 0.4622], ["O", 0.0589, 0.9322, 0.7266], ["Si", 0.8794, 0.4813, 0.2857], ["O", 0.3624, 0.1191, 0.5735], ["O", 0.6165, 0.1729, 0.6363], ["O", 0.0324, 0.4627, 0.7598], ["O", 0.1584, 0.5927, 0.0448], ["Si", 0.5092, 0.391, 0.3797], ["O", 0.0156, 0.5011, 0.3071], ["Si", 0.6008, 0.8059, 0.2876], ["O", 0.3636, 0.638, 0.1254], ["O", 0.9896, 0.9807, 0.4645], ["O", 0.3127, 0.4529, 0.9943], ["O", 0.6851, 0.7836, 0.8632], ["Zn", 0.6477, 0.3732, 0.8458], ["O", 0.6929, 0.4025, 0.0464], ["O", 0.6026, 0.393, 0.2673], ["O", 0.1299, 0.574, 0.4839], ["O", 0.7732, 0.0299, 0.5074], ["O", 0.1871, 0.683, 0.6618], ["O", 0.8716, 0.6442, 0.6745], ["O", 0.2975, 0.5153, 0.7497], ["O", 0.6807, 0.6278, 0.5809], ["O", 0.2132, 0.0028, 0.4593], ["O", 0.2499, 0.4681, 0.2094], ["Si", 0.6498, 0.6597, 0.9168], ["Zn", 0.0108, 0.6374, 0.7466], ["O", 0.8153, 0.0507, 0.2426], ["Si", 0.1075, 0.9218, 0.4192], ["Si", 0.7157, 0.886, 0.7772], ["Zn", 0.1118, 0.9674, 0.0014], ["O", 0.975, 0.4087, 0.5043], ["Zn", 0.6387, 0.0618, 0.1989], ["O", 0.4184, 0.9159, 0.4823], ["O", 0.6176, 0.9852, 0.7745], ["O", 0.8059, 0.3885, 0.7652], ["Si", 0.3195, 0.9929, 0.5395], ["Si", 0.0758, 0.4654, 0.4208], ["O", 0.3171, 0.708, 0.4719], ["O", 0.4807, 0.3597, 0.8755], ["O", 0.7333, 0.6267, 0.02], ["Si", 0.5814, 0.1181, 0.7578], ["Si", 0.3329, 0.1693, 0.7001], ["O", 0.1032, 0.2014, 0.0291], ["Zn", 0.3354, 0.8541, 0.9291], ["O", 0.2228, 0.9443, 0.8732], ["O", 0.848, 0.3553, 0.335], ["O", 0.038, 0.6982, 0.8867], ["Si", 0.4626, 0.7302, 0.0877], ["O", 0.1229, 0.9108, 0.2844], ["Si", 0.8415, 0.7089, 0.3502], ["O", 0.4081, 0.8531, 0.0612], ["O", 0.9491, 0.7258, 0.2669], ["O", 0.6477, 0.1941, 0.8515], ["Si", 0.3973, 0.803, 0.4057], ["Si", 0.1893, 0.976, 0.7489], ["Si", 0.6276, 0.2952, 0.5747], ["Zn", 0.5168, 0.6237, 0.551], ["Si", 0.2266, 0.1795, 0.0869], ["Si", 0.1857, 0.6935, 0.5222], ["O", 0.6293, 0.2051, 0.1294], ["O", 0.8792, 0.1581, 0.0457], ["Si", 0.3026, 0.652, 0.7372], ["Si", 0.1453, 0.6994, 0.9613], ["Si", 0.9496, 0.0111, 0.7653], ["O", 0.9683, 0.2883, 0.8784], ["O", 0.4755, 0.3606, 0.0983], ["O", 0.8549, 0.7512, 0.479], ["O", 0.491, 0.5063, 0.446], ["O", 0.1129, 0.8001, 0.4849], ["O", 0.7372, 0.7904, 0.3091], ["O", 0.1732, 0.3711, 0.3914], ["O", 0.5276, 0.7489, 0.3954], ["O", 0.7402, 0.8331, 0.6532], ["O", 0.2324, 0.0432, 0.0973], ["O", 0.7295, 0.9991, 0.055], ["O", 0.6504, 0.5531, 0.8317], ["O", 0.3903, 0.339, 0.3298], ["O", 0.8581, 0.4934, 0.1549], ["Si", 0.9016, 0.0717, 0.5244], ["O", 0.8887, 0.4846, 0.9411], ["Zn", 0.1796, 0.4005, 0.7359], ["Zn", 0.698, 0.1383, 0.9832], ["Zn", 0.433, 0.4209, 0.733], ["O", 0.5937, 0.9435, 0.295], ["O", 0.7619, 0.3282, 0.543], ["Zn", 0.026, 0.8308, 0.1789], ["Zn", 0.7523, 0.9649, 0.3705], ["O", 0.5566, 0.2923, 0.4618], ["O", 0.2776, 0.9229, 0.6538], ["O", 0.1512, 0.8091, 0.0478], ["O", 0.5202, 0.6777, 0.9716], ["O", 0.2307, 0.2449, 0.2072], ["O", 0.9639, 0.9538, 0.0863], ["O", 0.3087, 0.3036, 0.7027], ["O", 0.4244, 0.687, 0.6803], ["O", 0.5654, 0.7444, 0.1738], ["Si", 0.7881, 0.7156, 0.5969], ["Si", 0.7925, 0.506, 0.0412], ["O", 0.3584, 0.8316, 0.285], ["O", 0.9237, 0.0892, 0.6599], ["Zn", 0.275, 0.9183, 0.1907], ["O", 0.8356, 0.9464, 0.8144], ["Si", 0.4009, 0.3482, 0.9884], ["O", 0.9311, 0.1938, 0.4663], ["Si", 0.2722, 0.5391, 0.0954], ["Si", 0.9898, 0.1859, 0.9593], ["Zn", 0.7336, 0.5144, 0.6853], ["Si", 0.9217, 0.4069, 0.8316], ["O", 0.0032, 0.0753, 0.8756], ["O", 0.2082, 0.1134, 0.7417], ["O", 0.4401, 0.1285, 0.7741], ["O", 0.3268, 0.2297, 0.9991], ["Si", 0.8522, 0.0318, 0.1115], ["O", 0.8014, 0.5758, 0.3533], ["O", 0.5856, 0.3947, 0.6648], ["Si", 0.2644, 0.3553, 0.2837], ["Si", 0.6023, 0.34, 0.1417], ["O", 0.2675, 0.7074, 0.8677]]}, "run_times": ["r²SCAN and HSE06 on the channel in our DFT code, 2 runs (3 to 12 atoms): 22 to 28 s each on 16 vCPUs (AMD EPYC, Intel Xeon).", "melt, quench and vibrations of the glass with PET-MAD, 6 runs (119 atoms): 2,493 to 3,565 s each on 4 vCPUs (AMD EPYC).", "r²SCAN relaxation of the glass in our DFT code, 6 runs (119 atoms): 314 to 859 s each on 16 vCPUs (AMD EPYC).", "levels of the glass in our DFT code, once with HSE06 and twice with dielectric-dependent PBE0, 6 runs (119 atoms): 268 to 503 s each on 16 vCPUs (AMD EPYC, Intel Xeon).", "melt and quench of the film with PET-MAD, 16 runs (147 atoms): 1,758 to 3,210 s each on 4 vCPUs (AMD EPYC).", "relaxation of the sheet on the film with PET-MAD and D3, 16 runs (183 atoms): 460 to 771 s each on 4 vCPUs (AMD EPYC).", "r²SCAN+rVV10 relaxation of the stack in our DFT code, 16 runs (183 atoms): 66 to 204 s each on 16 vCPUs (AMD EPYC, Intel Xeon)."]}